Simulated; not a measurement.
{"film": "Cu", "face": "Cu(111)", "precursor": "[CuCl]3", "co_reactants": ["H2"], "about": "A calculated cycle of thermal atomic layer deposition (ALD), in growth on one face of the film itself, so it says nothing of nucleation on another material. Its values are calculated, and use a measurement only where they say so. The precursor and the process may never have been tried, and volatility wasn't calculated. * marks an adsorbed species, (g) a gas and (s) a solid. Formulas show which atoms are joined, and no multiple bonds.", "caveat": "In rev-vdW-DF2's tests of this slab with Cl, CO and an adatom, a finer k-mesh than the energies' moved an energy of adsorption by up to 0.02 eV (1.4%), a wider cell (where the site was the same) by 0.03 eV (2.2%), and more held layers by 0.04 eV (3.0%), where the percentages are of those energies' mean size.", "series": ["Thermal ALD on Cu(111) with H2, in which the metal's precursor changes", "Thermal ALD on Cu(111) from [CuCl]3, in which the co-reactant changes", "Thermal ALD from [CuCl]3 and H2, in which the film or its face changes"], "conditions": "[CuCl]3 at 10 Pa for 2 s, then H2 at 100 Pa for 10 s, each followed by 5 s in vacuum. Single CuCl units are in equilibrium with larger molecules, which are taken to land as such units with no barrier.", "method": {"slab": "The slab was cut from the crystal at rev-vdW-DF2's lattice (a = 3.608 Å), and is 6.2 Å thick, with its lowest 50% of atoms held.", "dft": "Plane-wave PAW DFT in our DFT code. Each adsorbed fragment and each step was calculated alone on a slab about 11 to 14 Å wide. Learned potentials proposed poses and paths, and rev-vdW-DF2 gave the structures and the adsorbates' harmonic vibrations. r²SCAN+rVV10, optB88-vdW and RPBE are single points on those. optB88-vdW is close kin to rev-vdW-DF2, so their agreement shows little. RPBE has no dispersion, and can leave a molecule unbound on those structures, which acts as a false barrier to its landing, so its kinetics means little for bulky precursors.", "network": "The steps were listed by rule: the loss of each ligand, the scissions of small fragments, chosen transfers of H and of ligands, and the ways to volatile products. A step outside that list may be faster. A metal complex or silane that any of our cycles doses is taken only in the pose in which it lands, even where a step makes it on the face. Some have a form that is lower by 0.2 to about 2 eV, so such a step can be far too slow.", "rates": "Harmonic transition-state theory, on the adsorbates' own modes less a saddle's lowest, with those under 50 cm⁻¹ raised to that, and ideal gases with their full entropy. There's no tunnelling, and equivalent paths count once. Diffusion and a molecule's landing in its adsorbed state are assumed to have no barrier. An atom joins or leaves a solid, with no barrier, as a bare adatom. On a flat face a lone one usually lies well above the solid, so the last ligand may leave more easily at a real step or island. A metal atom can also do so with one of the face's O, as at a kink, and in a further run with one halogen. Either can give etching, which may or may not be real. Where DFT's layers of a compound film's own elements, or of Al or Zn, gather into islands, atoms also pass straight between those and the solids, which can speed etching as well as growth, though a step's values are a lone adatom's. Other atoms first have to leave theirs.", "simulation": "Our own mean-field rate equations, with 15 sites a nm² and nothing fitted to measurements, ran from the clean face for up to 100 cycles. Residues can go on building up for thousands, so even a growth that isn't marked as still changing may later fall, or stop. By-products never return, one with a metal, Si or B but no C or H leaves no faster than its vapour pressure in that functional allows (where it isn't also a reactant, and the calculated solids and 100 Pa of O2 can make it up; RPBE's is often many powers of ten above the others', and can give false etching), and the face keeps its structure. In a cycle, residues stay on top and block the face, and a solid that their chemical potentials favour is only noted. The precursor was also run by itself, on the steps that all its cycles on this face share, and once more with its metal's carbides, nitrides, oxides and phosphides free to grow and one atomic layer of the film within reach. Any carbon of its own can also become graphite, with no barrier, in a third such run, and in no other. In those three its own O, and its N except on a nitride, are crowded as its other fragments are. No other solid has a surface of its own, so the model can miss the growth of an oxide that ends a real window. The cycles ended sooner only where they repeated exactly, or were very slow to integrate. Any others are marked as still changing if their deposit varied by over 5% plus 0.005 atoms a nm² in the last 30, unless they swing. A swing's mean can depend on the time steps. Bare foreign adatoms that are under 1e-20 a site name no solid, unless the face also holds islands of them, or bare carbon chains.", "crowding": "A fragment's binding weakens as in DFT's layers of it, or of one with the same two or more atoms other than H, and steeply beyond the densest, which a small cell can make too sharp for a large ligand. Any other, and NH3, is raised by the layer's spreading pressure times its van der Waals footprint, and if it's volatile by at most its binding. Any attraction in DFT's layers is left out, unless single atoms gather into islands. A gas with a calculated vapour pressure counts as volatile above 1e-4 Pa, a sharp switch that can itself start or stop the growth. Only this cycle's own layers lend their curves, so another cycle on this face may crowd the same fragment differently. A molecule that may lie on top of the layer takes almost no room, so one that evaporates slowly can pile up past a layer. A metal complex's saddle is raised as its reactants are, and any other by the mean of its two sides. There are no hydrogen bonds between unlike species, so NH3 and H2O are hindered too much. In 5678 of our rev-vdW-DF2 calculations of a fragment or a saddle in a layer of another, made after this rule was chosen, the mean rise was 0.52 eV, and 0.80 eV by this rule, whose mean error was 0.50 eV (77% of the rises' mean size). 40% of those layers were of O, CO, Cl or F, and 75% on pure metals. A full layer can jam, since a step's products need their whole size in it, which can give a false lack of growth. Growth can be very sensitive to those sizes: making one residue 7% smaller cut one cycle's a hundredfold, and giving fragments that differ only in H their own sizes, in place of one, moved some onsets by over 200 K, in several functionals alike. The model also assumes that H crowds only H, that bare metal atoms crowd only each other, that a co-reactant's own O, N, halogen, Si, B, Al or Zn species crowd only each other (but for O beside a halide or oxide precursor), and that all the rest crowd each other. In DFT's layers those groups do crowd each other. The assumption stands in for a real layer's defects and for reactions on top of it, so the groups' amounts can add up to more than a real face holds. One further run has a single group."}, "checks_against_measurements": ["This model missed our pass mark against published processes (70% of each outcome right, and temperatures within 50 K, better than guessing their median and 75% in order). So did an earlier version, whose cases guided its changes. It ran at its own doses, on flat faces, and is fitted to no case, but wasn't built blind to any. Growth counted, self-limited or not, at any temperature that the paper tried, unless one foreign solid stayed favoured. The figures are rev-vdW-DF2's. Its new cases are too few for a pass. Of 6 processes that grew the metal, it grew it in 3, but all of those are just old cases with one more dose. In 6 that grew an oxide or a nitride, it grew no metal, but nothing else either. For 7 precursors, its temperatures of decomposition were a mean 219 K from the published ones (42% of the absolute temperature; +162 K with its sign), or 120 K (23%; +40 K) if their carbon can become graphite, against 85 K for guessing their median. Many of the published ones are only upper bounds, and one is disputed. On the old cases, which are no test of the changes, it grew the metal in 19 of the 24 that did (RPBE in 4, and rev-vdW-DF2 in 2 if every adsorbate crowds every other), and wrongly in 3 of the 11 that didn't. It was off by 78 K (16%; +58 K) in 18 lowest reported temperatures of growth, against 47 K for guessing, and by 267 K (50%; +255 K) in 8 of decomposition, or 126 K (24%; +37 K) with graphite, against 86 K. Temperatures outside 50 to 650 °C count as those ends, and without graphite 9 of the 15 precursors didn't decompose below 650 °C. Most of the processes that grew the metal burn the ligands of Ru, Rh or Ir, and none confirms the model's growth from a chloride, or of a silicide or an aluminide.", "The model also missed our pass mark on published processes for Co, Cu, Ni, Pt, W and four nitrides, with no silicide or aluminide among them. They were listed beforehand, but the model was then changed after runs on closely related cycles, and a few weren't calculated. In rev-vdW-DF2 it grew the metal in 13 of 15 that did (7 if every adsorbate crowds every other, and 4 in RPBE), though two of those were only a Cu precursor's own decomposition. The count stayed at 13 until more of nitrogen's steps were added, which made it 14, but that came after these results had been seen, so the gain is no test. It grew the metal in just 2 of 12 more that had been set aside as poorer tests. It grew a conducting nitride in 2 of 10 that did, and only from 450 °C. Of 28 that gave an oxide, another nitride or nothing, it wrongly grew the conductor in 11 (4 with that crowding), and nothing in 14. With O₂ or O₃ as the only co-reactant, all 12 processes of Co, Cu, Ni and W really gave oxides, but it gave the metal in 7. It was off by a mean 122 K (23% of the absolute temperature; +89 K with its sign) in 11 lowest reported temperatures of growth, most of all on the nitrides, against 79 K for guessing their median. In 11 temperatures of decomposition, many only bounds and none on Cu or Ni, it was off by 264 K (51%; +264 K), or 135 K (26%; +84 K) with graphite, against 66 K. Those figures count as 650 °C the 2 that didn't grow below that, and the 7 that didn't decompose (1 with graphite).", "Against the tabulated enthalpies of 26 whole reactions of 12 precursors (halides, carbonyls and RuO₄), for each molecule of precursor, the mean absolute error was 1.57 eV (47% of the mean size) in rev-vdW-DF2, 1.59 (47%) in r²SCAN+rVV10, 1.94 (57%) in optB88-vdW and 1.76 (52%) in RPBE. Every one was too far uphill in every method, so the methods' spread doesn't show this error. VASP repeated three of them in all but RPBE, and was a further 0.05 to 0.36 eV uphill (2% to 13% of the error). In rev-vdW-DF2, 93 differences between them of over 0.3 eV (5.1 on average) were 15% off, and 95% had the right sign. So rev-vdW-DF2 missed our pass mark (0.5 eV and 15%). For 3 that burn two precursors' ligands, the mean absolute error was 5.53 eV (8.9% of the mean size) in rev-vdW-DF2, 4.46 (7.1%) in r²SCAN+rVV10, 5.67 (9.1%) in optB88-vdW and 4.88 (7.8%) in RPBE. So rev-vdW-DF2 missed our pass mark (the same).", "Against 15 barriers of small molecules on Ru, Rh, Ir and NiAl, derived from measurements (three are those of functionals that match molecular beams, one of them RPBE), the mean absolute error was 0.41 eV (46% of the mean size) in rev-vdW-DF2, 0.50 (55%) in r²SCAN+rVV10, 0.35 (39%) in optB88-vdW and 0.16 (18%) in RPBE. On average rev-vdW-DF2 put the 7 from the gas 0.56 eV (77%) too low, the 5 splittings on the surface 0.29 eV (31%) too low and the 3 recombinations 0.28 eV (22%) too high. In rev-vdW-DF2, 29 differences between them of over 0.2 eV (0.87 on average) were 58% off, and 86% had the right sign. So rev-vdW-DF2 missed our pass mark (0.2 eV and 25%, with differences under 50% off and 85% right in sign). RPBE met it. Trends between faces are barely tested. No measured case had a halogen, a precursor or a large ligand, or was on Mo or a silicide.", "Against 9 binding energies of H, O and small molecules on Ru, Rh and Ir, derived from measurements, the mean absolute error was 0.33 eV (29% of the mean size) in rev-vdW-DF2, 0.49 (43%) in r²SCAN+rVV10, 0.33 (29%) in optB88-vdW and 0.29 (25%) in RPBE. In rev-vdW-DF2, all of them were too strong. RPBE's error is mostly that of NH₃ and two alkanes, which it binds too weakly or not at all. In rev-vdW-DF2, 7 differences between them of over 0.2 eV (0.61 on average) were 25% off, and 100% had the right sign. So rev-vdW-DF2 missed our pass mark (0.2 eV and 25%, with differences under 50% off and 85% right in sign). Trends between faces are barely tested. No measured case had a halogen, a precursor or a large ligand, or was on Mo or a compound."], "this_network": {"fragments": 7, "steps": {"with a saddle": 4, "with an estimated top": 1, "dropped, since a fragment of theirs falls apart by itself": 1}, "layers": 2}, "how_steps_are_given": "Each functional's list is the reaction energy and the barrier (electronic, in eV), and log10 of the rate constant per second at 200, 300 and 400 °C. All are for the bare face, and count from reactants that lie apart, so crowding changes them. A rate is the constant times each reactant's coverage, and a landing's is for one site at its dose's pressure. The bonds and the prefactor are rev-vdW-DF2's, and the prefactor goes with the electronic barrier at 300 °C. The lists of fastest steps rank only scissions, chosen transfers and desorption, and not additions or most other reverse steps, which may be faster.", "cycle": {"simulation": "rev-vdW-DF2's at 275 °C", "outcome": "self-limited growth", "its last cycle's balance for each Cu atom, to two figures, without traces but with side reactions, which an endless supply of gas can make huge": "0.13 [CuCl]3(g) + 0.15 [CuCl]4(g) + 0.5 H2(g) → Cu(s) + HCl(g)", "route": "One closed route along that cycle's net flows, for one unit of Cu. Others run beside it, so its net reaction needn't be the balance.", "net": {"reaction": "1/4 [CuCl]4(g) + 1/2 H2(g) → Cu(s) + HCl(g)", "electronic energy, and free energy at 200, 300 and 400 °C with each gas at 1 bar, in eV": {"rev-vdW-DF2": [-0.13, -0.24, -0.27, -0.29], "r²SCAN+rVV10": [-0.23, -0.34, -0.36, -0.38], "optB88-vdW": [-0.07, -0.18, -0.2, -0.22], "RPBE": [0.07, -0.04, -0.06, -0.08]}, "agreement": "The functionals agree on the sign at 300 °C, where they differ by up to 0.30 eV, or 135% of its mean size.", "by_other_methods": {"about": "Enthalpy at 298 K, partly from measurement. The gases and the solid's free atoms are in each method, in Gaussians, with rev-vdW-DF2's vibrations. The atoms condense by their elements' measured enthalpies of sublimation (CRC Handbook, 2000), and a compound forms from its elements in rev-vdW-DF2. It has no spin–orbit coupling, whose lowering of a heavy atom would put deposition further downhill. No rate or simulation uses it. Against the tabulated enthalpies of 12 reductions of gaseous halides and oxides by H₂, the mean absolute error was 0.46 eV (20% of the mean size) in ωB97M-V, 0.55 (23%) in ωB97M(2) and 0.35 (15%) in CCSD(T). So ωB97M-V missed our pass mark (0.5 eV and 15%). On the 26 reactions by which the slabs' methods were checked, the mean absolute error was 0.72 eV (21% of the mean size) in ωB97M-V, 0.85 (25%) in ωB97M(2) and 0.32 (9.4%) in CCSD(T). On the 3 that burn ligands, the mean absolute error was 1.68 eV (2.7% of the mean size) in ωB97M-V, 1.68 (2.7%) in ωB97M(2) and 0.32 (2.1%) in CCSD(T) (on the 1 that gave a value). No scored case had Rh or Ir.", "enthalpy_at_25_°C_eV": {"CCSD(T)": 0.22, "ωB97M-V": 0.03, "ωB97M(2)": 0.22}}}, "doses": [{"dose": "[CuCl]3", "sum": "1/4 [CuCl]4(g) → Cu(s) + Cl*", "steps": [{"step": "[CuCl]4(g) → 4 CuCl*", "times": "1/4", "rev-vdW-DF2": [-1.95, 0.0, 3.5, 3.3, 3.1], "r²SCAN+rVV10": [-2.77, 0.0, 3.6, 3.4, 3.2], "optB88-vdW": [-2.06, 0.0, 3.5, 3.4, 3.1], "RPBE": [0.03, 0.03, -1.7, -1.7, -1.8]}, {"step": "CuCl* → Cu* + Cl*", "rev-vdW-DF2": [0.05, 0.18, 10.5, 10.8, 11.1], "r²SCAN+rVV10": [0.04, 0.18, 10.4, 10.8, 11.0], "optB88-vdW": [0.07, 0.19, 10.4, 10.8, 11.0], "RPBE": [0.14, 0.25, 9.7, 10.2, 10.5], "bonds_at_the_saddle": "Cu–Cl 3.08 Å", "log10_prefactor": 12.4}, {"step": "Cu* → Cu(s)", "reaction_energy_eV": {"rev-vdW-DF2": -0.81, "r²SCAN+rVV10": -0.97, "optB88-vdW": -0.76, "RPBE": -0.7}}]}, {"dose": "H2", "sum": "1/2 H2(g) + Cl* → HCl(g)", "steps": [{"step": "H2(g) → H2*", "times": "1/2", "rev-vdW-DF2": [-0.04, 0.0, 5.8, 5.7, 5.7], "r²SCAN+rVV10": [-0.05, 0.0, 5.8, 5.7, 5.7], "optB88-vdW": [-0.05, 0.0, 5.8, 5.7, 5.7], "RPBE": [0.02, 0.02, 5.8, 5.7, 5.7]}, {"step": "H2* → 2 H*", "times": "1/2", "rev-vdW-DF2": [-0.37, 0.55, 4.8, 5.6, 6.2], "r²SCAN+rVV10": [-0.67, 0.33, 7.1, 7.5, 7.7], "optB88-vdW": [-0.27, 0.67, 3.5, 4.6, 5.3], "RPBE": [-0.19, 0.75, 2.7, 3.9, 4.7], "bonds_at_the_saddle": "H–H 1.00 Å", "log10_prefactor": 10.4}, {"step": "Cl* + H* → HCl*", "rev-vdW-DF2": [1.12, 1.33, 0.5, 2.9, 4.6], "r²SCAN+rVV10": [1.51, 1.6, -2.3, 0.6, 2.6], "optB88-vdW": [1.08, 1.33, 0.6, 3.0, 4.6], "RPBE": [0.76, 1.2, 2.0, 4.1, 5.7], "bonds_at_the_saddle": "Cl–H 1.61 Å", "log10_prefactor": 14.7}, {"step": "HCl* → HCl(g)", "rev-vdW-DF2": [0.19, 0.19, 11.7, 11.9, 12.0], "r²SCAN+rVV10": [0.25, 0.25, 11.0, 11.4, 11.6], "optB88-vdW": [0.22, 0.22, 11.3, 11.6, 11.8], "RPBE": [-0.05, 0.0, 13.0, 13.1, 13.1], "log10_prefactor": 13.5}]}]}, "competing_reactions": {"fastest_steps_of_each_reactant_and_ligand": {"CuCl*": [{"step": "CuCl* → Cu* + Cl*", "values": "as above"}, {"step": "CuCl* + H* → Cu* + HCl*", "note": "Its top isn't a converged saddle, but is held where a learned potential's was.", "rev-vdW-DF2": [1.18, 1.18, 1.7, 4.0, 5.6], "r²SCAN+rVV10": [1.54, 1.54, -1.8, 1.1, 3.2], "optB88-vdW": [1.15, 1.16, 2.0, 4.2, 5.8], "RPBE": [0.9, 1.0, 3.7, 5.6, 7.0], "log10_prefactor": 14.4}, {"step": "CuCl* → CuCl(g)", "rev-vdW-DF2": [2.44, 2.44, -9.7, -5.3, -2.2], "r²SCAN+rVV10": [2.93, 2.93, -14.9, -9.6, -5.9], "optB88-vdW": [2.47, 2.47, -9.9, -5.5, -2.4], "RPBE": [1.69, 1.69, -1.7, 1.3, 3.4], "log10_prefactor": 16.2}], "H2*": [{"step": "H2* → H2(g)", "rev-vdW-DF2": [0.04, 0.04, 11.2, 11.1, 11.0], "r²SCAN+rVV10": [0.05, 0.05, 11.1, 11.1, 11.0], "optB88-vdW": [0.05, 0.05, 11.1, 11.0, 11.0], "RPBE": [-0.02, 0.0, 11.9, 11.6, 11.5], "log10_prefactor": 11.4}, {"step": "H2* → 2 H*", "values": "as above"}, {"step": "H2* + Cl* → HCl* + H*", "rev-vdW-DF2": [0.75, 1.03, -0.1, 1.6, 2.8], "r²SCAN+rVV10": [0.83, 1.03, 0.0, 1.7, 2.9], "optB88-vdW": [0.81, 1.11, -0.9, 1.0, 2.2], "RPBE": [0.57, 1.09, -0.7, 1.1, 2.3], "bonds_at_the_saddle": "H–H 1.08 Å, H–Cl 1.59 Å", "log10_prefactor": 10.7}]}, "the_precursor_alone": {"about": "One dose and purge of the precursor on the clean face at 400 °C, in rev-vdW-DF2's simulation.", "gases_given_off_less_taken_up_per_nm2": {"[CuCl]3(g)": -1.6, "[CuCl]4(g)": -0.59, "CuCl(g)": -0.21}, "left_on_each_nm2": {"Cl*": 7.4}, "one_of_its_routes": "[CuCl]3(g) → 3 Cu(s) + 3 Cl*", "steps": [{"step": "[CuCl]3(g) → 3 CuCl*", "rev-vdW-DF2": [-1.77, 0.0, 2.9, 3.3, 3.4], "r²SCAN+rVV10": [-2.42, 0.0, 2.6, 3.0, 3.3], "optB88-vdW": [-1.87, 0.0, 2.8, 3.2, 3.4], "RPBE": [-0.22, 0.0, 2.0, 2.0, 2.0]}, {"step": "CuCl* → Cu* + Cl*", "times": "3", "values": "as above"}, {"step": "Cu* → Cu(s)", "times": "3", "values": "as above"}]}, "by_thermodynamics": {"about": "Each reactant's most favourable overall reaction by itself or with the film, whatever its rate, among the calculated solids and this network's gases, by rev-vdW-DF2's free energy at 300 °C.", "[CuCl]3": {"reaction": "[CuCl]4(g) → 4 CuCl(s)", "electronic energy, and free energy at 200, 300 and 400 °C with each gas at 1 bar, in eV": {"rev-vdW-DF2": [-1.08, -0.29, -0.14, 0.01], "r²SCAN+rVV10": [-1.72, -0.92, -0.77, -0.62], "optB88-vdW": [-1.43, -0.63, -0.48, -0.33], "RPBE": [1.23, 2.03, 2.17, 2.32]}, "agreement": "The functionals disagree on the sign at 300 °C, where they differ by up to 2.94 eV, or 330% of its mean size."}, "H2": "none"}, "decomposition_in_the_gas": {"method": "Single points in Gaussian bases in our DFT code, on PBE0-D3(BJ) structures, for the single steps that a search with the learned potential OrbMol-v2 found likeliest. Saddles have transition-state theory's rates, and bonds that break without one a ceiling, from rejoining at every collision. The rates are for 10 Pa of the vapour in 100 Pa of N2, and are forward ones alone, so less is lost where the products rejoin. Surfaces, chains and routes of several steps aren't counted, and can be far faster. Against 5 measured rates of silanes' and aluminium alkyls' eliminations at high pressure, the rates were off by a mean factor of 18.1 in ωB97M-V, 19.8 in PBE0-D3(BJ) and 86.0 in r²SCAN-D4. As free-energy barriers, in ωB97M-V, 8 differences between them of over 0.2 eV (0.68 on average) were 29% off, and 100% had the right sign. So ωB97M-V missed our pass mark (tenfold, with differences under 50% off and 85% right in sign). No transition metal's rate was checked, nor the slowing at low pressure. These rates aren't in the simulation.", "[CuCl]3": {"fastest_at_400_°C": "CuCl → Cu + Cl", "doubts": ["These are the rates of the route through single CuCl alone, and neither the vapour's rate nor a ceiling on it: at 300 °C it's mostly oligomers, which may decompose far faster by themselves."], "log10 of the calculated channels' forward rate per second at 200, 300 and 400 °C": {"ωB97M-V": [-45.8, -35.2, -27.9], "PBE0-D3(BJ)": [-34.2, -27.0], "r²SCAN-D4": [-48.6, -37.5, -29.8], "ωB97M(2)": [-47.5, -36.6, -29.0]}, "notes_on_the_results": {"doubts": ["The splitting of Cu2Cl2 or Cu3Cl3 or Cu4Cl4 isn't counted as decomposition. In ωB97M-V, under 0.1% of the formula units in 10 Pa are single CuCl at 100 °C, and under 0.1% at 400 °C. The total lacks their reactions with each other, and the oligomers' own channels."]}}, "H2": {"fastest_at_400_°C": "H2 → 2 H", "log10 of a ceiling on the calculated channels' forward rate per second at 200, 300 and 400 °C": {"ωB97M-V": [-39.8, -31.6, -25.8], "PBE0-D3(BJ)": [-38.0, -30.1, -24.5], "r²SCAN-D4": [-39.4, -31.3, -25.6], "ωB97M(2)": [-39.8, -31.6, -25.8], "CCSD(T)": [-40.2, -31.9, -26.1]}}}}, "simulated_growth": {"about": "Simulated every 25 °C. Growth is the metal's atoms a nm² in the last cycle, and counts from 0.15. It's unlimited, as in chemical vapour deposition, if it's over 30 or if a dose of the precursor by itself still deposits over a quarter as much after 200 to 1,900 s of it, on the shared steps, which lack any traps or routes that this cycle's add. That deposit may then still be changing, by tenfold or more. What one reactant deposits otherwise is named at about that share, and etching is a net loss of the metal. Such rates assume an endless supply of gas. Self-limited growth needn't be saturated, since the cycle may clear the residues that stop a reactant by itself. A window is where growth is self-limited, the metal's share of the deposit is within 9 at.% of the film's, the precursor doesn't go on depositing with its residues, and no foreign solid is named. One is named only if it's favoured at the end of every dose (in unlimited growth, of the precursor's), among the elements and the incomplete set of compounds, nearly all binary, that were calculated. The face also has to hold over one atom a nm² of each of its foreign elements, even if only in whole ligands, so a solid may be favoured within a window too. Of several, the one that gains most for each of its atoms is named, though another may be more stable. All four functionals put every checked deposition from a halide, a carbonyl or RuO4 too far uphill, by about half of its enthalpy's mean size, so a lack of growth, or etching, may be false even where they agree.", "doubt": "For this halide the functionals may err downhill. rev-vdW-DF2's enthalpy of 1/4 [CuCl]4(g) → Cu(s) + 1/2 Cl2(g) at 25 °C is 0.72 eV, 28% under ωB97M-V's 1.00 (which uses the metal's measured sublimation), and optB88-vdW's is near it. So their growth, above all by the precursor alone, may be false or begin too cold. In rev-vdW-DF2 CuCl's dose is over 10,000 times its vapour pressure at 50 °C, so it would probably just condense there. The model doesn't let it, so any growth there may be false.", "rev-vdW-DF2": {"°C": [100, 150, 200, 250, 300, 350, 400], "Cu in a cycle": [0.029, 0.44, 1.6, 4.9, 7.2, 7.3, 7.4], "Cu from the precursor alone": [0, 0, 0, 0, 0, 0, 0.013], "at_125_°C_where_the_cycles_give_no_growth": {"left_on_each_nm2": {"Cl*": 7.0}, "most_limiting_step": "Cl* + H* → HCl*, in the dose and purge of H2. Its barrier on the bare face is 1.33 eV. Made ten times faster both ways, it raises the growth a few cycles later from 0.14 to 0.55, the most of 4 tried that pile up no residue. Over the last 20 of 200 more cycles the mean growth is 0.55 with that haste, and 0.14 without."}}, "r²SCAN+rVV10": {"°C": [100, 150, 200, 250, 300, 350, 400], "Cu in a cycle": [0, 0.1, 0.73, 1.9, 3.8, 6.9, 7.5], "Cu from the precursor alone": [0, 0, 0, 0, 0, 0, 0], "at_150_°C_where_the_cycles_give_no_growth": {"left_on_each_nm2": {"Cl*": 7.3}, "most_limiting_step": "Cl* + H* → HCl*, in the dose and purge of H2. Its barrier on the bare face is 1.60 eV. Made ten times faster both ways, it raises the growth a few cycles later from 0.1 to 0.48, the most of 4 tried that pile up no residue. Over the last 20 of 200 more cycles the mean growth is 0.48 with that haste, and 0.1 without."}}, "optB88-vdW": {"°C": [100, 150, 200, 250, 300, 350, 400], "Cu in a cycle": [0.0085, 0.18, 0.96, 3.1, 7.1, 7.4, 7.6], "Cu from the precursor alone": [0, 0, 0, 0, 0, 0, 0], "at_125_°C_where_the_cycles_give_no_growth": {"left_on_each_nm2": {"Cl*": 7.3}, "most_limiting_step": "Cl* + H* → HCl*, in the dose and purge of H2. Its barrier on the bare face is 1.33 eV. Made ten times faster both ways, it raises the growth a few cycles later from 0.044 to 0.21, the most of 4 tried that pile up no residue. Over the last 20 of 200 more cycles the mean growth is 0.21 with that haste, and 0.044 without."}}, "RPBE": {"outcomes": {"50 to 200 °C": "no growth of Cu", "225 to 375 °C": "self-limited growth", "400 to 650 °C": "no growth of Cu"}, "°C": [100, 150, 200, 250, 300, 350, 400], "Cu in a cycle": [0, 0.015, 0.12, 0.61, 2.5, 0.72, 0.022], "Cu from the precursor alone": [0, 0, 0, -0.013, 0, 0, 0], "at_200_°C_where_the_cycles_give_no_growth": {"left_on_each_nm2": {"Cl*": 4.6}, "most_limiting_step": "H2* → 2 H*, in the dose and purge of H2. Its barrier on the bare face is 0.75 eV. Made ten times faster both ways, it raises the growth a few cycles later from 0.12 to 0.5, the most of 4 tried that pile up no residue. Over the last 20 of 200 more cycles the mean growth is 0.5 with that haste, and 0.12 without."}}, "rev-vdW-DF2, if every adsorbate crowds every other": {"50 to 175 °C": "no growth of Cu", "200 to 575 °C": "self-limited growth", "600 to 650 °C": "unlimited growth"}, "rev-vdW-DF2, if a metal atom can join or leave the film with one halogen, as at a kink": {"50 to 125 °C": "no growth of Cu", "150 to 575 °C": "self-limited growth", "600 to 650 °C": "unlimited growth"}}, "one_simulated_cycle": {"about": "Cycle 3 of rev-vdW-DF2's simulation at 275 °C, on each nm². Only the largest amounts are given.", "doses": [{"dose": "[CuCl]3", "gases_given_off_less_taken_up": {"[CuCl]4(g)": -1.0, "[CuCl]3(g)": -0.91}, "left_after_its_purge": {"Cl*": 7.2}}, {"dose": "H2", "gases_given_off_less_taken_up": {"HCl(g)": 6.9, "H2(g)": -3.4}, "left_after_its_purge": {"Cl*": 0.35}}]}, "simulated_window_up_to_400_°C": {"rev-vdW-DF2": "150 to 400 °C", "r²SCAN+rVV10": "175 to 400 °C", "optB88-vdW": "150 to 400 °C", "RPBE": "225 to 375 °C", "agreement": "All have one, and share 225 to 375 °C.", "rev-vdW-DF2, if every adsorbate crowds every other": "200 to 400 °C", "rev-vdW-DF2, if a metal atom can join or leave the film with one halogen, as at a kink": "150 to 400 °C"}}